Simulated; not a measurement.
{"formula": "Mn3Sn2Se2", "space_group": "R-3m", "property": "Mössbauer parameters", "of": {"nucleus": "119Sn"}, "method": {"name": "r²SCAN", "program": "dft", "known_error": "In our tests its isomer shifts missed 27 measured ones by 0.12 mm/s on average, and its splittings were typically a quarter off, and too large for tin(II)."}, "notes": ["The parameters are for atoms at rest. Velocities are for the γ ray of 23.87 keV. The splitting has the sign of eQVzz, for the excited level's tabulated quadrupole moment Q of −132 mb (Stone, IAEA, INDC(NDS)-0833, 2021). A site's number counts its element's sites in the structure's order.", "The hyperfine field rests on the calculated magnetic order, leaves out its orbital and dipolar parts, and isn't given as a value. At Sb in Pd₂MnSb it was 15% too large (Phys. Rev. C 13, OSTI 7362589).", "The isomer shift is against CaSnO₃ or SnO₂, from the density at the nucleus by a straight line that is fitted to the measured shifts of 27 sites. How well it ranks similar crystals hasn't been tested.", "Spin–orbit coupling is left out, which can move the gradients at and beside Sn. In our tests it moved some heavy elements' by next to nothing, and Bi's in Bi₂Se₃ by over half.", "The gradients are those of the magnetic state, whose order, uneven filling of the orbitals or slight distortion can give a site a gradient or an asymmetry that the structure's symmetry forbids.", "The remaining notes are on the crystal's structure and ground state.", "r²SCAN can give a metal moments that are too large, or that the real one lacks, and can choose the wrong order.", "r²SCAN's large moments on Mn made several metals' volumes over 5% too large in our tests."], "caution": "The crystal's structure or ground state is in some doubt; see the notes after the results.", "values": {"sites": {"Sn1": {"isomer_shift_mm_per_s": 2.43, "quadrupole_splitting_mm_per_s": 2.2, "Vzz_1e21_V_per_m2": -26.6, "asymmetry": 0.04, "Vzz_axis": "along c", "contact_hyperfine_field_T": null}, "Sn2": {"isomer_shift_mm_per_s": 2.5, "quadrupole_splitting_mm_per_s": -3.48, "Vzz_1e21_V_per_m2": 41.9, "asymmetry": 0.11, "Vzz_axis": "along c (towards a neighbouring Se)", "contact_hyperfine_field_T": null}}, "mean_isomer_shift_mm_per_s": 2.47}, "structure": {"cell": {"a": 5.943, "c": 14.131}, "sites": [["Mn", "9d", 0.5, 0, 0.5], ["Sn", "3a", 0, 0, 0], ["Sn", "3b", 0, 0, 0.5], ["Se", "6c", 0, 0, 0.2886]], "relaxed_in": "r²SCAN", "starting_structure": "a calculated one from the Open Quantum Materials Database"}, "ground_state": {"method": "r²SCAN", "program": "dft", "energy_above_hull_meV_per_atom": 238, "magnetic_order": "ferrimagnetic"}, "notes_on_the_results": {"notes": ["At Sn1 the calculation gives a contact hyperfine field of +29.6 T, counted as positive along the crystal's net spin moment.", "At Sn2 the calculation gives a contact hyperfine field of +34.3 T, counted as positive along the crystal's net spin moment.", "By Löwdin's projections, Sn1's valence shell holds 1.72 s and 2.85 p electrons, of which the p orbital along the axis of Vzz holds 1.22 electrons, and the two across it 0.81 each on average; Sn2's valence shell holds 1.72 s and 2.79 p electrons, of which the p orbital along the axis of Vzz holds 0.53 electrons, and the two across it 1.13 each on average. These counts move charge from anions to cations, so they compare only between sites with like neighbours, and to about 0.03 electron. In our tests such counts followed large changes of a gradient, but not always those of about 10%. In a few test crystals an s electron was worth about +3.6 mm/s of shift, and a p electron −0.4.", "The remaining notes are on the crystal's structure and ground state.", "In its magnetic order, a distortion strains the crystal by up to 0.8%, which is averaged out in the structure that is given."]}, "run_times": {"this_property": ["r²SCAN single point with electric field gradients, 2 runs (7 atoms, spin-polarised): 69 s (11×11×11 k-mesh) and 2.8 min (14×14×14 k-mesh) on 16 vCPUs (AMD EPYC).", "r²SCAN single point (7 atoms, 600 k-points, spin-polarised): 42 s on 16 vCPUs (AMD EPYC).", "Together these used 74 vCPU-minutes."]}}